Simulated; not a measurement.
{"formula": "Zn2InGa6", "space_group": "C2/m", "property": "electric field gradients and quadrupole couplings", "method": {"name": "r²SCAN", "program": "dft", "known_error": "In our tests on 74 crystals, 83 quadrupole couplings of various elements lay typically 10% from the measured ones, and within 25% four times in five, though small ones can be far off."}, "notes": ["The gradients are for atoms at rest. Vzz is the tensor's principal value of largest size. A coupling is the size of eQVzz/h, for the isotope's tabulated quadrupole moment Q (Stone, IAEA, INDC(NDS)-0833, 2021). A site's number counts its element's sites in the structure's order.", "Spin–orbit coupling is left out, which can move the gradients at and beside In. In our tests it moved some heavy elements' by next to nothing, and Bi's in Bi₂Se₃ by over half."], "caution": "Some of these results are doubtful; see the notes after them.", "values": {"sites": {"Zn": {"Vzz_1e21_V_per_m2": -5.67, "asymmetry": 0.9, "isotope": "67Zn", "quadrupole_coupling_size_MHz": 16.7, "highest_NQR_line_MHz": 4.5}, "In": {"Vzz_1e21_V_per_m2": 7.85, "asymmetry": 0.3, "isotope": "115In", "quadrupole_coupling_size_MHz": 147, "highest_NQR_line_MHz": 24.2}, "Ga1": {"Vzz_1e21_V_per_m2": 8.26, "asymmetry": 0.85, "Vzz_axis": "at 87° to its shortest bond (to Ga)", "isotope": "69Ga", "quadrupole_coupling_size_MHz": 34.1, "highest_NQR_line_MHz": 19.0}, "Ga2": {"Vzz_1e21_V_per_m2": -3.86, "asymmetry": 0.58, "Vzz_axis": "at 26° to its shortest bond (to Zn)", "isotope": "69Ga", "quadrupole_coupling_size_MHz": 16.0, "highest_NQR_line_MHz": 8.42}}}, "structure": {"cell": {"a": 5.404, "b": 11.29, "c": 5.806, "beta": 106.08}, "sites": [["Zn", "4g", 0, 0.1097, 0], ["In", "2c", 0, 0, 0.5], ["Ga", "4i", 0.4497, 0, 0.223], ["Ga", "8j", 0.0735, 0.2815, 0.2916]], "relaxed_in": "r²SCAN", "starting_structure": "a calculated one from the Alexandria database"}, "ground_state": {"method": "r²SCAN", "program": "dft", "energy_above_hull_meV_per_atom": 107, "magnetic_order": "none"}, "notes_on_the_results": {"notes": ["At Ga2, a coarser mesh of k-points changes the gradient by 5%.", "By Löwdin's projections, Ga1's p orbital along the axis of Vzz holds 0.60 electrons, and the two across it 0.81 each on average; Ga2's p orbital along the axis of Vzz holds 0.77 electrons, and the two across it 0.65 each on average. These counts move charge from anions to cations, so they compare only between sites with like neighbours, and to about 0.03 electron. In our tests such counts followed large changes of a gradient, but not always those of about 10%.", "At Zn and In, a coarser mesh of k-points may change the gradient by up to a quarter, or by 0.04 × 10²¹ V/m² where it is small.", "Where the asymmetry is near 1, Vzz's sign and axis say little."]}, "run_times": {"this_property": ["r²SCAN single point with electric field gradients, 2 runs (9 atoms): 19 s (1,080 k-points) and 66 s (2,520 k-points) on 16 vCPUs.", "r²SCAN single point (9 atoms, 540 k-points): 11 s on 16 vCPUs (AMD EPYC).", "Together these used 26 vCPU-minutes."]}}